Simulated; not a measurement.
{"material": "ZrO2 with Zn on 3.12% of the cation sites and W on 3.12% of the cation sites, stress-free", "wanted": "its permittivity, stiffness and piezoelectric constants", "series": ["Fluorite oxides with 1 Zn on cation sites and 1 W on cation sites, in a cell of 32 formula units, stress-free: the host changes", "ZrO2 with 1 X on cation sites and 1 W on cation sites, in a cell of 32 formula units, stress-free: the element X changes", "ZrO2 with n Zn on cation sites and n W on cation sites, in a cell of 32 formula units, stress-free: the number n changes"], "method": "Plane-wave PAW DFT in our DFT code, at 0 K, in a neutral periodic cell of 32 formula units, Zr30ZnWO64, with a smooth cutoff centred at 570 eV (510 in HSE06). Structures were searched with the learned potential PET-MAD, and relaxed on the forces of r²SCAN+rVV10. The cations are in one fixed quasi-random arrangement. The search for the tetragonal phase leans against forms in which Hf and Zr lose their eighth bond, so such a form can lie lower. The cell's edges are relaxed and its angles held, but for the monoclinic one. Values in r²SCAN, PBEsol, LDA and HSE06 are each relaxed again in that functional, on its own lattice. Gaps are between the last filled and the first empty level on four k-points that include Γ, after a search for lower electronic states. Optical permittivities and Born charges are by perturbation theory, on k-points that our DFT code refines. The ions' harmonic response, the stiffness and the Berry phases are by finite differences on the k-point (¼, ¼, ¼), and in HSE06 on those four points.", "definitions": "Permittivities are relative and at fixed strain, stiffnesses are at fixed field, and piezoelectric constants are the proper ones. All are those of one domain, with no part from moving walls, hopping defects or a change of phase. Axes 1, 2 and 3 are x, y and z, which lie along or near each cell's a, b and c. In the polar phase a is the long axis, and c points along the polarisation as counted from the fluorite structure. The tetragonal phase has a cell like the fluorite's, and its fourfold axis is that of its largest shift, which is usually a. d33f is along c, with the plane across it clamped. A mean is a third of the trace. The effective polar frequency is that at which one vibration with all the Born charges' strength would give the ions' part of the permittivity. The shifts are means along axis 3, for a field or a strain along it, and linearity is tested only there. Coordinations are Hoppe's effective ones.", "known_errors": ["Mean errors of r²SCAN+rVV10 against measurements at room temperature, with marks that were set beforehand: monoclinic and polar fluorites' static permittivity, 17% on 4 values (mark 25%); bulk yttria-stabilised zirconia's static permittivity, 21% on 4 values (mark 20%) and 44% on 1 change with doping, which misses; doped tetragonal and cubic films' static permittivity, 41% on 6 values (mark 25%), which misses; yttria-stabilised zirconia's optical permittivity, 9% on 1 value (mark 10%).", "For HfO2 and its alloys alone, the sizes were off by these amounts: static permittivity −31 to +145% (8 values).", "For ZrO2 and its alloys alone, the sizes were off by these amounts: static permittivity −11 to +27% (6 values); optical permittivity +9% (1 value).", "Laboratories differ by up to about half on these permittivities. Stiffnesses, piezoelectric constants, strained films and uncompensated vacancies weren't checked against measurements.", "Against denser k-meshes, in one or two doped cells, the semilocal permittivities, stiffnesses and e33 moved by 0.2% at most, and the shears' e by under 2%, but the one k-point splits tetragonal HfO2's two equal principal values by up to 6%.", "In 16 polar cells VASP, along our DFT code's patterns of shifts, differed on average by 2.9% in the ions' part of ε33, 3.7% in e33 and 0.6% in C33.", "In 3 doped hafnias, the standard deviation between two or three quasi-random arrangements was 0 to 2% in the monoclinic phase's mean static permittivity, 1 to 5% in the polar one's, 18 to 39% in the tetragonal one's and 7 to 43% in e33.", "In 5 doped zirconias, the standard deviation between two or three quasi-random arrangements was 0 to 1% in the monoclinic phase's mean static permittivity, 1 to 10% in the polar one's, 2 to 7% in the tetragonal one's and 3 to 32% in e33."], "doubts": ["Some of these results are doubtful; see the notes after them."], "phases": {"polar orthorhombic (Pca2₁)": {"mean_static_permittivity": {"r²SCAN+rVV10": 26.2, "r²SCAN": 27.4, "PBEsol": 27.5, "LDA": 25.5, "HSE06": 26.4}, "static_permittivity_11_22_33": {"r²SCAN+rVV10": [22.1, 28.0, 28.4], "r²SCAN": [22.5, 29.5, 30.2], "PBEsol": [23.4, 30.1, 29.1], "LDA": [22.0, 27.8, 26.7], "HSE06": [21.7, 28.4, 29.2]}, "mean_optical_permittivity": {"r²SCAN+rVV10": 5.11, "r²SCAN": 5.08, "PBEsol": 5.59, "LDA": 5.58, "HSE06": 4.71}, "e33_C_per_m2": {"r²SCAN+rVV10": -1.81, "r²SCAN": -1.77, "PBEsol": -1.66, "LDA": -1.83, "HSE06": -1.73}, "e31_C_per_m2": {"r²SCAN+rVV10": -2.23, "r²SCAN": -2.82, "PBEsol": -2.07, "LDA": -1.55, "HSE06": -3.0}, "e32_C_per_m2": {"r²SCAN+rVV10": -2.08, "r²SCAN": -2.22, "PBEsol": -1.93, "LDA": -1.79, "HSE06": -2.15}, "e15_C_per_m2": {"r²SCAN+rVV10": -0.31, "r²SCAN": -0.4, "PBEsol": -0.3, "LDA": -0.21, "HSE06": -0.44}, "e24_C_per_m2": {"r²SCAN+rVV10": 0.7, "r²SCAN": 0.68, "PBEsol": 0.73, "LDA": 0.73, "HSE06": 0.57}, "d33_pm_per_V": {"r²SCAN+rVV10": -2.7, "r²SCAN": -2.1, "PBEsol": -2.5, "LDA": -3.4, "HSE06": -2.0}, "d31_pm_per_V": {"r²SCAN+rVV10": -4.6, "r²SCAN": -7.8, "PBEsol": -4.3, "LDA": -1.9, "HSE06": -9.1}, "d32_pm_per_V": {"r²SCAN+rVV10": -3.1, "r²SCAN": -3.1, "PBEsol": -3.0, "LDA": -2.8, "HSE06": -2.6}, "d15_pm_per_V": {"r²SCAN+rVV10": -3.8, "r²SCAN": -5.4, "PBEsol": -3.8, "LDA": -2.4, "HSE06": -6.1}, "d24_pm_per_V": {"r²SCAN+rVV10": 8.4, "r²SCAN": 8.4, "PBEsol": 9.5, "LDA": 9.0, "HSE06": 6.8}, "d33f_pm_per_V": {"r²SCAN+rVV10": -4.97, "r²SCAN": -4.87, "PBEsol": -4.72, "LDA": -5.05, "HSE06": -4.61}, "C11_C22_C33_GPa": {"r²SCAN+rVV10": [343, 371, 364], "r²SCAN": [302, 366, 365], "PBEsol": [335, 360, 352], "LDA": [380, 380, 363], "HSE06": [290, 380, 378]}, "C23_C13_C12_GPa": {"r²SCAN+rVV10": [121, 99, 131], "r²SCAN": [118, 84, 112], "PBEsol": [121, 102, 132], "LDA": [129, 121, 156], "HSE06": [120, 77, 107]}, "C44_C55_C66_GPa": {"r²SCAN+rVV10": [83, 83, 113], "r²SCAN": [81, 75, 107], "PBEsol": [77, 78, 106], "LDA": [81, 88, 115], "HSE06": [84, 72, 107]}, "Hill_bulk_and_shear_moduli_GPa": {"r²SCAN+rVV10": [197, 103], "r²SCAN": [183, 98], "PBEsol": [195, 97], "LDA": [214, 103], "HSE06": [181, 99]}, "gap_eV": {"r²SCAN+rVV10": 2.86, "r²SCAN": 2.9, "PBEsol": 2.51, "LDA": 2.46, "HSE06": 4.08}, "lattice_constants_A": {"r²SCAN+rVV10": [5.267, 5.052, 5.077], "r²SCAN": [5.286, 5.064, 5.092], "PBEsol": [5.253, 5.043, 5.066], "LDA": [5.207, 5.007, 5.025], "HSE06": [5.271, 5.05, 5.079]}, "what_explains_them_in_r²SCAN+rVV10": {"volume_per_cation_site_A3": 33.77, "density_g_per_cm3": 6.162, "by_element": {"Zn": {"coordination": 5.4, "bond_A": 2.13, "bader_charge_e": 1.41, "mean_born_charge_e": 2.66, "shift_against_O_pm_per_MV_per_cm": 1.03, "shift_against_O_pm_per_percent_of_strain": -1.88}, "Zr": {"coordination": 6.7, "bond_A": 2.142, "bader_charge_e": 2.69, "mean_born_charge_e": 5.38, "shift_against_O_pm_per_MV_per_cm": 0.95, "shift_against_O_pm_per_percent_of_strain": -1.23}, "W": {"coordination": 6.2, "bond_A": 1.968, "bader_charge_e": 3.14, "mean_born_charge_e": 6.83, "shift_against_O_pm_per_MV_per_cm": 0.92, "shift_against_O_pm_per_percent_of_strain": -1.51}, "O": {"coordination": 3.3, "bond_A": 2.132, "bader_charge_e": -1.33, "mean_born_charge_e": -2.67}}, "largest_shear_stress_that_the_held_shape_leaves_GPa": 0.5, "anions'_mean_polar_shift_A": 0.28, "effective_polar_frequency_per_cm": 299, "ions'_part_of_the_permittivity_33": {"linear": 23.4, "between fields of ±1 MV/cm": 23.4}, "with_the_ions_clamped": {"e33_C_per_m2": 0.65, "C33_GPa": 425}, "ions'_part_of_e33_C_per_m2": {"linear": -2.46, "between strains of ±0.5%": -2.46}}}, "tetragonal (P4₂/nmc)": {"mean_static_permittivity": {"r²SCAN+rVV10": 50.0, "r²SCAN": 58.1, "PBEsol": 53.0, "LDA": 43.2, "HSE06": 58.8}, "static_permittivity's_principal_values": {"r²SCAN+rVV10": [19.2, 62.1, 68.6], "r²SCAN": [19.0, 74.6, 80.8], "PBEsol": [20.7, 67.7, 70.7], "LDA": [22.0, 53.0, 54.6], "HSE06": [19.1, 73.8, 83.6]}, "mean_optical_permittivity": {"r²SCAN+rVV10": 5.1, "r²SCAN": 5.06, "PBEsol": 5.58, "LDA": 5.62, "HSE06": 4.71}, "Hill_bulk_and_shear_moduli_GPa": {"r²SCAN+rVV10": [178, 64]}, "gap_eV": {"r²SCAN+rVV10": 3.36, "r²SCAN": 3.45, "PBEsol": 3.02, "LDA": 2.72, "HSE06": 4.71}, "lattice_constants_A": {"r²SCAN+rVV10": [5.225, 5.081, 5.079], "r²SCAN": [5.256, 5.093, 5.091], "PBEsol": [5.206, 5.07, 5.068], "LDA": [5.114, 5.029, 5.032], "HSE06": [5.24, 5.077, 5.075]}, "share_of_Hf_and_Zr_with_eight_bonds_of_those_that_vacancies_allow": {"r²SCAN+rVV10": 0.93, "r²SCAN": 0.83, "PBEsol": 0.93, "LDA": 1.0, "HSE06": 0.77}, "what_explains_them_in_r²SCAN+rVV10": {"volume_per_cation_site_A3": 33.72, "density_g_per_cm3": 6.172, "by_element": {"Zn": {"coordination": 4.4, "bond_A": 2.04, "bader_charge_e": 1.39, "mean_born_charge_e": 2.5, "shift_against_O_pm_per_MV_per_cm": 3.05}, "Zr": {"coordination": 6.5, "bond_A": 2.144, "bader_charge_e": 2.69, "mean_born_charge_e": 5.43, "shift_against_O_pm_per_MV_per_cm": 2.69}, "W": {"coordination": 5.1, "bond_A": 1.879, "bader_charge_e": 3.14, "mean_born_charge_e": 6.87, "shift_against_O_pm_per_MV_per_cm": 0.74}, "O": {"coordination": 3.1, "bond_A": 2.125, "bader_charge_e": -1.33, "mean_born_charge_e": -2.69}}, "largest_shear_stress_that_the_held_shape_leaves_GPa": 0.7, "anions'_mean_tetragonal_shift_along_a_b_c_A": [0.29, 0.02, 0.04], "effective_polar_frequency_per_cm": 205, "ions'_part_of_the_permittivity_33": {"linear": 61.7, "between fields of ±1 MV/cm": 63.4}}}, "monoclinic (P2₁/c)": {"mean_static_permittivity": {"r²SCAN+rVV10": 20.6, "r²SCAN": 21.0, "PBEsol": 21.5, "LDA": 20.3, "HSE06": 20.1}, "static_permittivity's_principal_values": {"r²SCAN+rVV10": [16.8, 21.7, 23.3], "r²SCAN": [17.2, 22.0, 23.7], "PBEsol": [17.7, 22.5, 24.4], "LDA": [16.7, 21.2, 23.1], "HSE06": [16.8, 20.9, 22.7]}, "mean_optical_permittivity": {"r²SCAN+rVV10": 4.96, "r²SCAN": 4.91, "PBEsol": 5.38, "LDA": 5.39, "HSE06": 4.55}, "Hill_bulk_and_shear_moduli_GPa": {"r²SCAN+rVV10": [162, 89]}, "gap_eV": {"r²SCAN+rVV10": 2.73, "r²SCAN": 2.74, "PBEsol": 2.37, "LDA": 2.32, "HSE06": 3.91}, "lattice_constants_A": {"r²SCAN+rVV10": [5.279, 5.116, 5.219], "r²SCAN": [5.325, 5.144, 5.211], "PBEsol": [5.289, 5.119, 5.198], "LDA": [5.23, 5.074, 5.169], "HSE06": [5.322, 5.142, 5.183]}, "what_explains_them_in_r²SCAN+rVV10": {"angles_deg": [90.0, 90.0, 99.0], "volume_per_cation_site_A3": 34.81, "density_g_per_cm3": 5.978, "by_element": {"Zn": {"coordination": 5.6, "bond_A": 2.134, "bader_charge_e": 1.42, "mean_born_charge_e": 2.66, "shift_against_O_pm_per_MV_per_cm": 0.97}, "Zr": {"coordination": 6.7, "bond_A": 2.139, "bader_charge_e": 2.68, "mean_born_charge_e": 5.32, "shift_against_O_pm_per_MV_per_cm": 0.59}, "W": {"coordination": 6.3, "bond_A": 1.971, "bader_charge_e": 3.13, "mean_born_charge_e": 6.8, "shift_against_O_pm_per_MV_per_cm": 0.59}, "O": {"coordination": 3.4, "bond_A": 2.131, "bader_charge_e": -1.33, "mean_born_charge_e": -2.64}}, "effective_polar_frequency_per_cm": 341, "ions'_part_of_the_permittivity_33": {"linear": 16.6, "between fields of ±1 MV/cm": 16.6}}}}, "changes": {"from": "ZrO2, stress-free", "the polar phase's mean static permittivity": {"r²SCAN+rVV10": 1.2, "r²SCAN": 1.6, "PBEsol": 1.1, "LDA": 1.0, "HSE06": 1.6, "methods_agree_on_the_sign": "yes"}, "the polar phase's e33, in C/m²": {"r²SCAN+rVV10": -0.15, "r²SCAN": -0.29, "PBEsol": -0.1, "LDA": -0.05, "HSE06": -0.32, "methods_agree_on_the_sign": "yes"}, "the polar phase's d33 with its plane clamped, in pm/V": {"r²SCAN+rVV10": -0.54, "r²SCAN": -0.97, "PBEsol": -0.43, "LDA": -0.29, "HSE06": -1.05, "methods_agree_on_the_sign": "yes"}, "the tetragonal phase's mean static permittivity": {"r²SCAN+rVV10": 1.3, "r²SCAN": 1.3, "PBEsol": 1.5, "LDA": 3.0, "HSE06": 6.5, "methods_agree_on_the_sign": "yes"}, "the monoclinic phase's mean static permittivity": {"r²SCAN+rVV10": 0.8, "r²SCAN": 0.9, "PBEsol": 0.9, "LDA": 0.8, "HSE06": 0.9, "methods_agree_on_the_sign": "yes"}}, "r²SCAN+rVV10_structure_of_the_polar_phase": {"cell_A": [[10.534, 0.0, 0.0], [0.0, 10.103, 0.0], [0.0, 0.0, 10.155]], "fractional_positions": {"Zn": "0.9867 0.0037 0.9909", "Zr": "0.9827 0.9906 0.5023; 0.0156 0.7629 0.7546; 0.0137 0.7633 0.2481; 0.9857 0.4910 0.0000; 0.9875 0.4916 0.4976; 0.0172 0.2534 0.7472; 0.0166 0.2529 0.2447; 0.7676 0.9881 0.7541; 0.7697 0.9925 0.2475; 0.7404 0.7628 0.0080; 0.7335 0.7603 0.5001; 0.7657 0.4918 0.2487; 0.7337 0.2525 0.0031; 0.7372 0.2563 0.4971; 0.4859 0.9895 0.9997; 0.4839 0.9939 0.5006; 0.5096 0.7593 0.7465; 0.5154 0.7597 0.2508; 0.4840 0.4920 0.0020; 0.4831 0.4948 0.4979; 0.5156 0.2568 0.7522; 0.5143 0.2591 0.2514; 0.2623 0.9899 0.7542; 0.2644 0.9898 0.2490; 0.2323 0.7605 0.0016; 0.2312 0.7583 0.4999; 0.2654 0.4899 0.7509; 0.2633 0.4918 0.2493; 0.2319 0.2544 0.0015; 0.2358 0.2575 0.4987", "W": "0.7682 0.4890 0.7500", "O": "0.8618 0.8422 0.8686; 0.8822 0.8536 0.6238; 0.8657 0.8573 0.3764; 0.8786 0.8505 0.1274; 0.9262 0.5793 0.8077; 0.8093 0.5847 0.5837; 0.9301 0.5933 0.3244; 0.8168 0.5878 0.0672; 0.8543 0.3620 0.8663; 0.8843 0.3601 0.6266; 0.8647 0.3575 0.3734; 0.8850 0.3557 0.1203; 0.9307 0.0908 0.8117; 0.8138 0.0893 0.5705; 0.9327 0.0919 0.3253; 0.8169 0.0917 0.0731; 0.6165 0.8811 0.8749; 0.6331 0.8947 0.6255; 0.6161 0.8933 0.3763; 0.6328 0.8967 0.1258; 0.6883 0.6372 0.8081; 0.5642 0.6627 0.5672; 0.6833 0.6589 0.3212; 0.5701 0.6588 0.0694; 0.6218 0.4000 0.8698; 0.6466 0.3995 0.6321; 0.6149 0.3945 0.3779; 0.6332 0.3927 0.1251; 0.6798 0.1553 0.8242; 0.5656 0.1659 0.5691; 0.6834 0.1610 0.3189; 0.5644 0.1608 0.0690; 0.3652 0.8542 0.8746; 0.3821 0.8566 0.6253; 0.3651 0.8559 0.3754; 0.3877 0.8553 0.1240; 0.4344 0.5912 0.8205; 0.3157 0.5921 0.5722; 0.4323 0.5909 0.3199; 0.3177 0.5904 0.0703; 0.3681 0.3554 0.8749; 0.3892 0.3587 0.6246; 0.3648 0.3578 0.3747; 0.3829 0.3551 0.1252; 0.4347 0.0874 0.8180; 0.3155 0.0898 0.5704; 0.4347 0.0905 0.3213; 0.3187 0.0870 0.0679; 0.1159 0.8952 0.8789; 0.1312 0.8930 0.6280; 0.1145 0.8951 0.3781; 0.1422 0.8824 0.1335; 0.1776 0.6555 0.8218; 0.0626 0.6600 0.5709; 0.1807 0.6572 0.3235; 0.0642 0.6567 0.0692; 0.1123 0.3911 0.8735; 0.1372 0.3941 0.6227; 0.1142 0.3920 0.3728; 0.1337 0.3959 0.1229; 0.1860 0.1620 0.8166; 0.0657 0.1613 0.5680; 0.1854 0.1596 0.3197; 0.0711 0.1588 0.0720"}}, "notes_on_the_results": {"doubts": ["In HSE06 the tetragonal cell has distorted with the cell's own period, and only 77% of the Hf and Zr that could have eight bonds keep them. That can halve its permittivity. The other methods are in a less distorted form."]}, "run_times": ["one phase's search with PET-MAD, and its r²SCAN+rVV10 relaxations in our DFT code, 6 runs (96 atoms): 148 to 383 s each on 8 vCPUs (AMD EPYC, Intel Xeon).", "r²SCAN+rVV10 relaxations and responses to fields and strains, for 3 phases, in our DFT code (96 atoms): 2,970 s on 16 vCPUs (AMD EPYC).", "the phases relaxed again in r²SCAN, in our DFT code, with steps from PET-MAD (96 atoms): 254 s on 8 vCPUs (Intel Xeon).", "r²SCAN relaxations and responses to fields and strains, for 3 phases, in our DFT code (96 atoms): 2,156 s on 16 vCPUs (Intel Xeon).", "the phases relaxed again in PBEsol, in our DFT code, with steps from PET-MAD (96 atoms): 303 s on 8 vCPUs (Intel Xeon).", "PBEsol relaxations and responses to fields and strains, for 3 phases, in our DFT code (96 atoms): 1,168 s on 16 vCPUs (AMD EPYC).", "the phases relaxed again in LDA, in our DFT code, with steps from PET-MAD (96 atoms): 182 s on 8 vCPUs (AMD EPYC).", "LDA relaxations and responses to fields and strains, for 3 phases, in our DFT code (96 atoms): 984 s on 16 vCPUs (Intel Xeon).", "HSE06 relaxations and responses to fields and strains, for 3 phases, in our DFT code (96 atoms): 12,409 s on 16 vCPUs (Intel Xeon)."]}